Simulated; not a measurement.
{"formula": "Mg6RuZn12", "space_group": "R-3", "property": "electric field gradients and quadrupole couplings", "method": {"name": "r²SCAN", "program": "dft", "known_error": "In our tests on 74 crystals, 83 quadrupole couplings of various elements lay typically 10% from the measured ones, and within 25% four times in five, though small ones can be far off."}, "notes": ["The gradients are for atoms at rest. Vzz is the tensor's principal value of largest size. A coupling is the size of eQVzz/h, for the isotope's tabulated quadrupole moment Q (Stone, IAEA, INDC(NDS)-0833, 2021). A site's number counts its element's sites in the structure's order."], "caution": "Some of these results are doubtful; see the notes after them.", "values": {"sites": {"Mg": {"Vzz_1e21_V_per_m2": -1.62, "asymmetry": 0.54, "isotope": "25Mg", "quadrupole_coupling_size_MHz": 7.82, "highest_NQR_line_MHz": 2.23}, "Ru": {"Vzz_1e21_V_per_m2": -4.78, "asymmetry": 0.0, "isotope": "101Ru", "quadrupole_coupling_size_MHz": 53.2, "highest_NQR_line_MHz": 15.9}, "Zn1": {"Vzz_1e21_V_per_m2": -8.32, "asymmetry": 0.34, "Vzz_axis": "towards a neighbouring Ru", "isotope": "67Zn", "quadrupole_coupling_size_MHz": 24.5, "highest_NQR_line_MHz": 7.2}, "Zn2": {"Vzz_1e21_V_per_m2": -4.07, "asymmetry": 0.73, "Vzz_axis": "at 13° to its shortest bond (to Zn)", "isotope": "67Zn", "quadrupole_coupling_size_MHz": 12.0, "highest_NQR_line_MHz": 3.33}}}, "structure": {"cell": {"a": 9.911, "c": 11.031}, "sites": [["Mg", "18f", 0.0282, 0.4296, 0.7134], ["Ru", "3a", 0, 0, 0], ["Zn", "18f", 0.0458, 0.1744, 0.8125], ["Zn", "18f", 0.053, 0.8696, 0.4037]], "relaxed_in": "r²SCAN", "starting_structure": "a calculated one from the Alexandria database"}, "ground_state": {"method": "r²SCAN", "program": "dft", "energy_above_hull_meV_per_atom": 95, "magnetic_order": "none"}, "notes_on_the_results": {"notes": ["At Mg and Ru, a coarser mesh of k-points may change the gradient by up to a quarter, or by 0.04 × 10²¹ V/m² where it is small."]}, "run_times": {"this_property": ["r²SCAN single point with electric field gradients, 2 runs (19 atoms): 21 s (275 k-points) and 47 s (648 k-points) on 16 vCPUs (Intel Xeon)."]}}